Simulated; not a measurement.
{"formula": "C9H9N5O", "space_group": "P-1", "property": "relaxed structure and formation energy", "method": {"name": "r²SCAN+rVV10", "program": "dft", "known_error": "On molecular and organic crystals with hydrogen in our tests, none with a Hubbard U, it put 14 formation energies 0.1 eV per atom below their measured enthalpies, and made volumes 5% too small, on average. Its competing phases and elements may have used any of our builds. Put on one zero, their energies agreed within 0.13 meV per atom in nine of ten, but about one magnetic run in fifty ended in another state."}, "notes": ["The hull is built from a list of measured and predicted phases of these elements, in the same method. Most of those were relaxed by a learned potential and then loosely by DFT, which in a few left the potential's cell as it was.", "The formation energy leaves out zero-point energy, which matters with so much hydrogen, and in our tests those of compounds rich in N–H bonds lay 0.06 to 0.19 eV per atom below their measured enthalpies.", "The cohesive energy is relative to free atoms, and not to free molecules.", "An organic compound can lie far above the hull and still keep, since its bonds change only over high barriers.", "The groups are judged by their atoms' distances, and leave out bonds to metals.", "A label such as C1 counts that element's sites, in the structure's order.", "The formation energy is relative to graphite, H₂ molecules, O₂ molecules and N₂ molecules.", "Our list of phases has no other structure of this formula, so none was compared."], "caution": "Some of these results are doubtful; see the notes after them.", "structure": {"cell": {"a": 6.36, "b": 7.436, "c": 10.064, "alpha": 77.65, "beta": 81.09, "gamma": 69.91}, "sites": [["C", "2i", 0.0388, 0.2037, 0.3938], ["C", "2i", 0.0529, 0.0947, 0.1832], ["C", "2i", 0.0716, 0.8193, 0.7079], ["C", "2i", 0.0637, 0.6094, 0.1683], ["C", "2i", 0.136, 0.6235, 0.2938], ["C", "2i", 0.2734, 0.1381, 0.3877], ["C", "2i", 0.2865, 0.028, 0.1763], ["C", "2i", 0.3815, 0.5597, 0.2745], ["C", "2i", 0.3953, 0.0488, 0.2793], ["H", "2i", 0.0338, 0.9219, 0.8959], ["H", "2i", 0.1787, 0.3747, 0.945], ["H", "2i", 0.2536, 0.7693, 0.7002], ["H", "2i", 0.2642, 0.3496, 0.7779], ["H", "2i", 0.2645, 0.6498, 0.5032], ["H", "2i", 0.3561, 0.158, 0.4673], ["H", "2i", 0.3835, 0.958, 0.0921], ["H", "2i", 0.4173, 0.5317, 0.9043], ["H", "2i", 0.4225, 1.0061, 0.7249], ["O", "2i", 0.4832, 0.443, 0.647], ["N", "2i", 0.0026, 0.6983, 0.3945], ["N", "2i", 0.0933, 0.708, 0.4989], ["N", "2i", 0.1528, 0.3337, 0.8604], ["N", "2i", 0.2377, 0.5426, 0.0821], ["N", "2i", 0.4292, 0.5117, 0.1491]], "relaxed_in": "r²SCAN+rVV10", "before_relaxation": {"source": "a measured one from the Crystallography Open Database", "space_group": "P-1", "cell": {"a": 6.443, "b": 7.456, "c": 10.199, "alpha": 80, "beta": 81.27, "gamma": 70.51}, "sites": [["C", "2i", 0.0377, 0.2042, 0.3913], ["C", "2i", 0.0604, 0.0943, 0.1797], ["C", "2i", 0.067, 0.8191, 0.7117], ["C", "2i", 0.069, 0.6107, 0.1699], ["C", "2i", 0.1397, 0.6245, 0.2951], ["C", "2i", 0.2683, 0.1395, 0.3872], ["C", "2i", 0.2899, 0.0289, 0.1746], ["C", "2i", 0.3825, 0.5602, 0.2752], ["C", "2i", 0.3927, 0.0505, 0.2785], ["H", "2i", 0.01, 0.9202, 0.8915], ["H", "2i", 0.171, 0.37, 0.9308], ["H", "2i", 0.2239, 0.7761, 0.7078], ["H", "2i", 0.243, 0.343, 0.7861], ["H", "2i", 0.247, 0.655, 0.506], ["H", "2i", 0.3392, 0.1559, 0.4574], ["H", "2i", 0.3762, 0.9695, 0.1004], ["H", "2i", 0.431, 0.523, 0.8985], ["H", "2i", 0.4505, 0.9958, 0.7246], ["O", "2i", 0.4847, 0.4452, 0.6463], ["N", "2i", 0.0072, 0.698, 0.3961], ["N", "2i", 0.0969, 0.7067, 0.5012], ["N", "2i", 0.1456, 0.3332, 0.8569], ["N", "2i", 0.2393, 0.5455, 0.083], ["N", "2i", 0.4296, 0.5144, 0.1494]]}}, "values": {"formation_energy_eV_per_atom": -0.057, "energy_above_hull_meV_per_atom": 243, "cohesive_energy_eV_per_atom": 4.94, "band_gap_eV": 1.7, "gap_is_direct": true, "least_direct_gap_eV": 1.7, "density_g_per_cm3": 1.55, "volume_Å3_per_atom": 9.06, "magnetic_order": "none", "covalent_groups_of_non_metals_per_formula_unit": {"C9H9N5O": 1}, "dimensions_of_bonding": 0, "is_polar": false, "nearest_neighbours_Å": {"H–N": 1.02, "C–H": 1.08, "C–O": 1.25, "N–N": 1.3, "C–N": 1.31}, "neighbours": {"C1 and C5": "1 N at 1.31 to 1.39 Å and 2 C at 1.40 to 1.46 Å", "C2, C3, C6, C7 and C9": "1 H at 1.08 to 1.09 Å and 2 C at 1.39 to 1.40 Å (C–C–C 119 to 121°)", "C4": "2 N at 1.32 and 1.35 Å and 1 C at 1.44 Å", "C8": "1 O at 1.25 Å, 1 N at 1.35 Å and 1 C at 1.46 Å", "H1, H3, H6, H7 and H9": "1 C at 1.08 to 1.09 Å", "H2": "1 N at 1.02 Å, facing 1 N at 2.20 Å (N–H···N 162°)", "H4": "1 N at 1.02 Å, facing 1 O at 1.96 Å (N–H···O 162°)", "H5": "1 N at 1.03 Å, facing 1 O at 2.07 Å (N–H···O 130°)", "H8": "1 N at 1.02 Å, facing 1 N at 1.97 Å (N–H···N 149°)", "O": "1 C at 1.25 Å", "N1 and N4": "1 N at 1.30 to 1.41 Å and 1 C at 1.31 to 1.32 Å (N–N–C 106 to 118°)", "N2 and N5": "1 H at 1.02 to 1.03 Å, 1 N at 1.30 to 1.41 Å and 1 C at 1.35 to 1.39 Å (N–N–C 114 to 121°)", "N3": "2 H at 1.02 Å (115° apart) and 1 C at 1.35 Å"}, "lowest_mixture_of_other_formulas": [{"formula": "C3H6N6", "space_group": "P2_1/c", "share_of_atoms": 0.312, "formation_energy_eV_per_atom": -0.23}, {"formula": "C", "share_of_atoms": 0.292}, {"formula": "NH4CH2O2N", "space_group": "Ibam", "share_of_atoms": 0.229, "formation_energy_eV_per_atom": -0.731, "structure_is_from": "the Materials Project"}, {"formula": "NH3", "space_group": "P2_13", "share_of_atoms": 0.167, "formation_energy_eV_per_atom": -0.365, "structure_is_from": "the Materials Project"}], "energy_above_that_mixture_meV_per_atom": 243}, "measured": ["Measured at 100 K: a = 6.443 Å, b = 7.456 Å, c = 10.199 Å, α = 80.00°, β = 81.27° and γ = 70.51° (Elgazwy and Jones, Acta Crystallographica E, 2014; COD 2238965). The relaxed volume is 3.9% smaller. In the measured cell, the relaxed fractional coordinates put every atom but H within 0.07 Å of its measured place, and every H within 0.19 Å. A measured place of H is often rough, above all where it was found with X-rays, which hardly see H and put it too near the atom that it is bonded to.", "Measured: volume 9.43 Å³/atom (100 K, diffraction)."], "notes_on_the_results": {"notes": ["DFT reaches this structure both by itself and after a learned potential has taken the relaxation's first steps. No distortion of lower symmetry was looked for, except any that an order of spins or orbitals brings, so the crystal may be unstable against one.", "The strongest bonds, judged by their lengths, form separate C₉H₉ON₅ groups, and the shortest contact between those is H–O at 1.96 Å. Between atoms other than H it is N–N at 2.89 Å.", "No moments survive from a start with parallel spins.", "The band gap is direct, at the zone-boundary point k = (0.5, 0.5, 0.5). Here k is in the reciprocal axes of the conventional cell.", "In our tests on crystals of molecules, so narrow a gap in r²SCAN+rVV10 was typically 25 to 40% narrower than HSE06's, which may itself be too narrow."]}, "run_times": {"relaxation_and_ground_state": ["The learned potential PET-MAD, first guess at the structure, which DFT may not use (48 atoms): 33 s on 4 vCPUs (AMD EPYC).", "r²SCAN+rVV10 single point, 2 runs (48 atoms, spin-polarised): 11 s (18 k-points) and 12 s (24 k-points) on 16 vCPUs (Intel Xeon).", "r²SCAN+rVV10 relaxation, 4 runs (48 atoms): from 5 s (24 k-points, 2 steps) to 26 s (90 k-points, 2 steps) on 16 vCPUs, summing to 75 s.", "r²SCAN+rVV10 single point with band energies, 3 runs (48 atoms, 24 k-points): from 11 s (bands at 24 k-points) to 20 s (bands at 114 k-points) on 16 vCPUs (Intel Xeon), summing to 42 s.", "Together these used 40 vCPU-minutes."]}}